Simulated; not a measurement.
{"formula": "Sc4As3Te", "space_group": "P6_3/mmc", "property": "relaxed structure and formation energy", "method": {"name": "r²SCAN", "program": "dft", "known_error": "On compounds other than oxides and halides in our tests, it missed measured formation enthalpies by 0.06 eV per atom and volumes by 1.6% on average. Its competing phases and elements may have used one too. Put on one zero, their energies agreed within 0.13 meV per atom in nine of ten, but about one magnetic run in fifty ended in another state."}, "notes": ["A learned potential took the relaxation's first steps, and DFT finished it. No distortion of lower symmetry was looked for, except any that an order of spins or orbitals brings, so the crystal may be unstable against one.", "The values with spin–orbit coupling rest on a further run, with no atom moved. All the others leave it out.", "The hull is built from a list of measured and predicted phases of these elements, in the same method. Most of those were relaxed by a learned potential and then loosely by DFT, which in a few left the potential's cell as it was.", "In our tests the cohesive energies of 22 transition metals missed by 0.4 eV per atom on average, and a compound carries its elements' errors in proportion.", "The states at the Fermi level are averaged over about 0.1 eV.", "A label such as Sc1 counts that element's sites, in the structure's order.", "The formation energy is relative to hcp Sc (ferromagnetic in r²SCAN, unlike the real metal; the moments lower that metal by about 40 meV per Sc atom), black As (not its usual form) and trigonal Te."], "caution": "Some of these results are doubtful; see the notes after them.", "values": {"formation_energy_eV_per_atom": -1.579, "energy_above_hull_meV_per_atom": 1, "cohesive_energy_eV_per_atom": 4.95, "band_gap_eV": 0.0, "states_at_fermi_level_per_eV_per_atom": 0.23, "unenhanced_sommerfeld_coefficient_mJ_per_K2_per_mol_of_atoms": 0.55, "density_g_per_cm3": 5.1, "volume_Å3_per_atom": 21.65, "magnetic_order": "none", "formation_energy_with_spin_orbit_eV_per_atom": -1.577, "band_gap_with_spin_orbit_eV": 0.0, "states_at_fermi_level_with_spin_orbit_per_eV_per_atom": 0.23, "dimensions_of_bonding": 3, "is_polar": false, "nearest_neighbours_Å": {"Sc–As": 2.67, "Sc–Te": 2.98}, "neighbours": {"Sc1": "3 As at 2.67 Å and 3 Te at 2.98 Å [ScAs₃Te₃ octahedron, angles 83 to 95°]", "Sc2": "6 As (3 at 2.73 and 3 at 2.78 Å) [ScAs₆ octahedron]", "As1": "6 Sc at 2.73 Å", "As2": "6 Sc (3 at 2.67 and 3 at 2.78 Å)", "Te": "6 Sc at 2.98 Å"}, "shortest_distances_of_other_pairs_Å": {"Sc–Sc": 3.77}, "lowest_mixture_of_other_formulas": [{"formula": "Sc3As2Te", "space_group": "P6_3/mmc", "share_of_atoms": 0.75, "formation_energy_eV_per_atom": -1.576, "structure_is_by_analogy": true}, {"formula": "ScAs", "space_group": "Fm-3m", "share_of_atoms": 0.25, "formation_energy_eV_per_atom": -1.593, "structure_is_from": "the Materials Project"}], "energy_above_that_mixture_meV_per_atom": 1}, "structure": {"cell": {"a": 3.939, "c": 25.781}, "sites": [["Sc", "4e", 0, 0, 0.1751], ["Sc", "4f", "1/3", "2/3", 0.0585], ["As", "2a", 0, 0, 0], ["As", "4f", "1/3", "2/3", 0.6206], ["Te", "2c", "1/3", "2/3", 0.25]], "relaxed_in": "r²SCAN", "before_relaxation": {"source": "a guess, made by putting other elements into another crystal's structure, and relaxing or resizing it with learned potentials", "space_group": "P6_3/mmc", "cell": {"a": 3.931, "c": 25.98}, "sites": [["Sc", "4e", 0, 0, 0.1754], ["Sc", "4f", "1/3", "2/3", 0.0593], ["As", "2a", 0, 0, 0], ["As", "4f", "1/3", "2/3", 0.6211], ["Te", "2c", "1/3", "2/3", 0.25]]}}, "notes_on_the_results": {"notes": ["Through its 3 As and 3 Te, Sc1 shares a face with 1 Sc, edges with 9 Sc, and corners with 9 Sc (Sc–As/Te–Sc 135 to 177°). Through its 6 As, Sc2 shares edges with 12 Sc, and corners with 6 Sc (Sc–As–Sc 177 to 180°).", "Learned potentials relaxed some other structures of this formula and put them higher, and DFT didn't calculate them, so one may still be lower. The nearest is in space group Cmmm, and is estimated to lie about 35 meV per atom higher.", "The relaxed crystal is itself among the listed phases, one built by analogy with a form of Sc₄P₃Te.", "No lower state came from starting with parallel spins.", "Its electrons could fill whole bands, but these overlap the next by at least 1.38 eV."]}, "run_times": {"relaxation_and_ground_state": ["The learned potential PET-MAD, first guess at the structure, which DFT may not use (16 atoms): 13 s on 4 vCPUs (Intel Xeon).", "r²SCAN single point, 5 runs (16 atoms): from 15 s (162 k-points, light settings) to 35 s (338 k-points) on 4 vCPUs (AMD EPYC), summing to 2.2 min.", "r²SCAN relaxation (16 atoms, 200 k-points, 5 steps): 14 s on 16 vCPUs (AMD EPYC).", "r²SCAN single point with band energies (16 atoms, 200 k-points, bands at 90 k-points): 20 s on 16 vCPUs (AMD EPYC).", "r²SCAN single point with density of states (16 atoms, 128 k-points, 1,024-point k-mesh for the density of states): 12 s on 16 vCPUs (AMD EPYC).", "r²SCAN+SOC single point with density of states (16 atoms, 128 k-points, 1,024-point k-mesh for the density of states): 65 s on 16 vCPUs (AMD EPYC).", "Together these used 39 vCPU-minutes."]}}